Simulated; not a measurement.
{"material": "amorphous Nb₀.₇Hf₀.₃O₂.₃₅ on 4H-SiC", "family": "amorphous insulators on GaN and silicon carbide", "design": {"channel": "4H-SiC", "host": "Nb", "guest": "Hf", "share": 0.3, "nitrogen": 0}, "what": "one periodic stack of amorphous Nb₀.₇Hf₀.₃O₂.₃₅ and 4H-SiC(0001), with two interfaces", "formula": "Hf8Nb20C120H24O78Si120", "method": "Quenched from the melt with the learned potential PET-MAD, and partly relaxed in r²SCAN with the channel's inner planes held. The barriers use this stack's line-up, HSE06 edges for the channel, and dielectric-dependent PBE0 edges for the vibrating glass. The channel is two mirrored halves, whose backs are capped with hydrogen and face each other across a gap.", "check_against_measurements": {"summary": "Barriers for holes were compared with 18 photoemission values from three groups, mostly of simple oxides on GaN. A change of insulator within one group's values was 0.63 eV off, against 1.03 eV for predicting no change, but among the metal oxides alone it was hardly better than predicting no change. Barriers for electrons failed the same check (1.6 eV off, no better than no change), and oxynitrides, the interface's own dipole and the other properties are unchecked.", "properties": {"barrier for holes": {"bar": "missed, with an error in a change of 0.63 eV, where 0.5 was allowed and predicting no change gives 1.03", "least_change_taken_as_resolved": "0.65 eV"}}, "failed": {"barrier for electrons": "an error in a change of 1.63 eV, against a bar of 0.50 and 1.60 for predicting no change"}}, "known_limit": "Against 12 measured cases on GaN and SiC, ten of this method's conduction edges were within about 0.8 eV, as often high as low. MgO's was about 3 eV too low, and that of an oxide of Al and Ti 1.5 eV too high. So a change in the barrier for electrons between insulators was no better than predicting none.", "caveats": ["By our own rule, a cell is partly crystallised if its cations' strongest Bragg peak is over half a perfect crystal's. Glassy ones have 0.15 to 0.4 of it, and some lie between.", "The hybrid's gaps of these glasses can miss those of real films by about 2 eV either way. Silica's is 9.9 eV against a measured 8.9 (Afanas'ev and Stesmans, 2000), and MgO's barriers on GaN are 2.3 eV for holes and 0.1 for electrons, against a measured 1.2 and 2.8 (Supardan and colleagues, 2019)."], "quench_ps": 13.8, "partly_crystallised": false, "strongest_bragg_peak_of_the_cations": 0.286, "barriers_ev": {"electrons": 0.564, "holes": 1.837}, "r2scan_gap_at_one_k_point_ev": 2.218, "largest_force_left_ev_angstrom": 0.233, "structure_from_learned_potential": {"lattice_angstrom": [[9.228, 5.328, 0.0], [-9.228, 5.328, 0.0], [0.0, 0.0, 49.832]], "sites_fractional": [["Si", 0.9971, 0.4979, 0.5488], ["Si", 0.1647, 0.8357, 0.5492], ["Si", 0.9998, 0.0004, 0.5499], ["Si", 0.1634, 0.3321, 0.5503], ["Si", 0.3289, 0.6629, 0.5501], ["Si", 0.3341, 0.1667, 0.5492], ["Si", 0.4981, 0.4986, 0.5496], ["Si", 0.6634, 0.8298, 0.5498], ["Si", 0.5002, 0.9993, 0.55], ["Si", 0.6669, 0.3313, 0.5494], ["Si", 0.8332, 0.6671, 0.5493], ["Si", 0.8325, 0.1631, 0.5499], ["C", 0.1648, 0.6676, 0.5375], ["C", 0.3341, 0.0002, 0.5372], ["C", 0.1668, 0.1671, 0.5375], ["C", 0.3312, 0.4977, 0.5377], ["C", 0.4967, 0.8303, 0.5376], ["C", 0.4999, 0.3324, 0.5373], ["C", 0.6651, 0.6651, 0.5373], ["C", 0.8321, 0.997, 0.5374], ["C", 0.6672, 0.1655, 0.5375], ["C", 0.8317, 0.4995, 0.5369], ["C", 0.998, 0.8337, 0.5371], ["C", 0.9975, 0.3306, 0.537], ["Si", 0.1666, 0.6671, 0.4994], ["Si", 0.3336, 0.0, 0.4993], ["Si", 0.1666, 0.1669, 0.4994], ["Si", 0.3329, 0.4995, 0.4995], ["Si", 0.4991, 0.8326, 0.4996], ["Si", 0.4999, 0.3331, 0.4993], ["Si", 0.6663, 0.6665, 0.4994], ["Si", 0.8332, 0.9994, 0.4995], ["Si", 0.667, 0.1666, 0.4994], ["Si", 0.8329, 0.4998, 0.4992], ["Si", 0.9994, 0.8334, 0.4993], ["Si", 0.9994, 0.3325, 0.4993], ["C", 0.1667, 0.5, 0.4869], ["C", 0.3333, 0.8333, 0.4869], ["C", 0.1667, 1.0, 0.4869], ["C", 0.3333, 0.3333, 0.4869], ["C", 0.5, 0.6667, 0.4869], ["C", 0.5, 0.1667, 0.4869], ["C", 0.6667, 0.5, 0.4869], ["C", 0.8333, 0.8333, 0.4869], ["C", 0.6667, 1.0, 0.4869], ["C", 0.8333, 0.3333, 0.4869], ["C", 0.0, 0.6667, 0.4869], ["C", 0.0, 0.1667, 0.4869], ["Si", 0.1667, 0.5, 0.4489], ["Si", 0.3333, 0.8333, 0.4489], ["Si", 0.1667, 1.0, 0.4489], ["Si", 0.3333, 0.3333, 0.4489], ["Si", 0.5, 0.6667, 0.4489], ["Si", 0.5, 0.1667, 0.4489], ["Si", 0.6667, 0.5, 0.4489], ["Si", 0.8333, 0.8333, 0.4489], ["Si", 0.6667, 1.0, 0.4489], ["Si", 0.8333, 0.3333, 0.4489], ["Si", 0.0, 0.6667, 0.4489], ["Si", 0.0, 0.1667, 0.4489], ["C", 0.1667, 0.6667, 0.4362], ["C", 0.3333, 0.0, 0.4362], ["C", 0.1667, 0.1667, 0.4362], ["C", 0.3333, 0.5, 0.4362], ["C", 0.5, 0.8333, 0.4362], ["C", 0.5, 0.3333, 0.4362], ["C", 0.6667, 0.6667, 0.4362], ["C", 0.8333, 0.0, 0.4362], ["C", 0.6667, 0.1667, 0.4362], ["C", 0.8333, 0.5, 0.4362], ["C", 0.0, 0.8333, 0.4362], ["C", 0.0, 0.3333, 0.4362], ["Si", 0.1667, 0.6667, 0.3983], ["Si", 0.3333, 0.0, 0.3983], ["Si", 0.1667, 0.1667, 0.3983], ["Si", 0.3333, 0.5, 0.3983], ["Si", 0.5, 0.8333, 0.3983], ["Si", 0.5, 0.3333, 0.3983], ["Si", 0.6667, 0.6667, 0.3983], ["Si", 0.8333, 0.0, 0.3983], ["Si", 0.6667, 0.1667, 0.3983], ["Si", 0.8333, 0.5, 0.3983], ["Si", 0.0, 0.8333, 0.3983], ["Si", 0.0, 0.3333, 0.3983], ["C", 1.0, 0.5, 0.3858], ["C", 0.1667, 0.8333, 0.3858], ["C", 0.0, 0.0, 0.3858], ["C", 0.1667, 0.3333, 0.3858], ["C", 0.3333, 0.6667, 0.3858], ["C", 0.3333, 0.1667, 0.3858], ["C", 0.5, 0.5, 0.3858], ["C", 0.6667, 0.8333, 0.3858], ["C", 0.5, 1.0, 0.3858], ["C", 0.6667, 0.3333, 0.3858], ["C", 0.8333, 0.6667, 0.3858], ["C", 0.8333, 0.1667, 0.3858], ["Si", 1.0, 0.5, 0.3478], ["Si", 0.1667, 0.8333, 0.3478], ["Si", 0.0, 0.0, 0.3478], ["Si", 0.1667, 0.3333, 0.3478], ["Si", 0.3333, 0.6667, 0.3478], ["Si", 0.3333, 0.1667, 0.3478], ["Si", 0.5, 0.5, 0.3478], ["Si", 0.6667, 0.8333, 0.3478], ["Si", 0.5, 1.0, 0.3478], ["Si", 0.6667, 0.3333, 0.3478], ["Si", 0.8333, 0.6667, 0.3478], ["Si", 0.8333, 0.1667, 0.3478], ["C", 0.1667, 0.6667, 0.3352], ["C", 0.3333, 0.0, 0.3352], ["C", 0.1667, 0.1667, 0.3352], ["C", 0.3333, 0.5, 0.3352], ["C", 0.5, 0.8333, 0.3352], ["C", 0.5, 0.3333, 0.3352], ["C", 0.6667, 0.6667, 0.3352], ["C", 0.8333, 0.0, 0.3352], ["C", 0.6667, 0.1667, 0.3352], ["C", 0.8333, 0.5, 0.3352], ["C", 0.0, 0.8333, 0.3352], ["C", 0.0, 0.3333, 0.3352], ["H", 0.1667, 0.6667, 0.3137], ["H", 0.3333, 0.0, 0.3137], ["H", 0.1667, 0.1667, 0.3137], ["H", 0.3333, 0.5, 0.3137], ["H", 0.5, 0.8333, 0.3137], ["H", 0.5, 0.3333, 0.3137], ["H", 0.6667, 0.6667, 0.3137], ["H", 0.8333, 0.0, 0.3137], ["H", 0.6667, 0.1667, 0.3137], ["H", 0.8333, 0.5, 0.3137], ["H", 0.0, 0.8333, 0.3137], ["H", 0.0, 0.3333, 0.3137], ["Si", 0.0046, 0.5084, 0.0019], ["Si", 0.1704, 0.8377, 0.0013], ["Si", 0.9997, 0.0046, 0.9993], ["Si", 0.1665, 0.3388, 0.999], ["Si", 0.3335, 0.6691, 0.001], ["Si", 0.3339, 0.1654, 0.9988], ["Si", 0.4972, 0.4971, 0.9986], ["Si", 0.666, 0.8428, 0.9974], ["Si", 0.4988, 0.0038, 0.9999], ["Si", 0.6669, 0.3356, 0.0017], ["Si", 0.8371, 0.6711, 0.9982], ["Si", 0.8338, 0.1706, 0.0012], ["C", 0.1699, 0.672, 0.0144], ["C", 0.3345, 0.0036, 0.0132], ["C", 0.1683, 0.1709, 0.011], ["C", 0.3342, 0.5011, 0.0123], ["C", 0.5, 0.8372, 0.0122], ["C", 0.4982, 0.3333, 0.0128], ["C", 0.6662, 0.6701, 0.0094], ["C", 0.8339, 0.0027, 0.0125], ["C", 0.666, 0.1683, 0.0132], ["C", 0.8341, 0.5041, 0.0127], ["C", 0.0009, 0.8376, 0.0121], ["C", 0.0014, 0.3377, 0.0127], ["Si", 0.1675, 0.6678, 0.0513], ["Si", 0.3338, 0.0008, 0.0507], ["Si", 0.1672, 0.1676, 0.0498], ["Si", 0.3337, 0.4998, 0.0503], ["Si", 0.5003, 0.8342, 0.0502], ["Si", 0.4991, 0.3332, 0.0505], ["Si", 0.6665, 0.6675, 0.0492], ["Si", 0.8332, 0.9998, 0.0503], ["Si", 0.6662, 0.1665, 0.0508], ["Si", 0.8334, 0.5011, 0.0506], ["Si", 0.9997, 0.8341, 0.0502], ["Si", 0.0005, 0.3339, 0.0506], ["C", 0.1667, 0.5, 0.0631], ["C", 0.3333, 0.8333, 0.0631], ["C", 0.1667, 1.0, 0.0631], ["C", 0.3333, 0.3333, 0.0631], ["C", 0.5, 0.6667, 0.0631], ["C", 0.5, 0.1667, 0.0631], ["C", 0.6667, 0.5, 0.0631], ["C", 0.8333, 0.8333, 0.0631], ["C", 0.6667, 1.0, 0.0631], ["C", 0.8333, 0.3333, 0.0631], ["C", 0.0, 0.6667, 0.0631], ["C", 0.0, 0.1667, 0.0631], ["Si", 0.1667, 0.5, 0.1011], ["Si", 0.3333, 0.8333, 0.1011], ["Si", 0.1667, 1.0, 0.1011], ["Si", 0.3333, 0.3333, 0.1011], ["Si", 0.5, 0.6667, 0.1011], ["Si", 0.5, 0.1667, 0.1011], ["Si", 0.6667, 0.5, 0.1011], ["Si", 0.8333, 0.8333, 0.1011], ["Si", 0.6667, 1.0, 0.1011], ["Si", 0.8333, 0.3333, 0.1011], ["Si", 0.0, 0.6667, 0.1011], ["Si", 0.0, 0.1667, 0.1011], ["C", 0.1667, 0.6667, 0.1137], ["C", 0.3333, 0.0, 0.1137], ["C", 0.1667, 0.1667, 0.1137], ["C", 0.3333, 0.5, 0.1137], ["C", 0.5, 0.8333, 0.1137], ["C", 0.5, 0.3333, 0.1137], ["C", 0.6667, 0.6667, 0.1137], ["C", 0.8333, 0.0, 0.1137], ["C", 0.6667, 0.1667, 0.1137], ["C", 0.8333, 0.5, 0.1137], ["C", 0.0, 0.8333, 0.1137], ["C", 0.0, 0.3333, 0.1137], ["Si", 0.1667, 0.6667, 0.1516], ["Si", 0.3333, 0.0, 0.1516], ["Si", 0.1667, 0.1667, 0.1516], ["Si", 0.3333, 0.5, 0.1516], ["Si", 0.5, 0.8333, 0.1516], ["Si", 0.5, 0.3333, 0.1516], ["Si", 0.6667, 0.6667, 0.1516], ["Si", 0.8333, 0.0, 0.1516], ["Si", 0.6667, 0.1667, 0.1516], ["Si", 0.8333, 0.5, 0.1516], ["Si", 0.0, 0.8333, 0.1516], ["Si", 0.0, 0.3333, 0.1516], ["C", 1.0, 0.5, 0.1641], ["C", 0.1667, 0.8333, 0.1641], ["C", 0.0, 0.0, 0.1641], ["C", 0.1667, 0.3333, 0.1641], ["C", 0.3333, 0.6667, 0.1641], ["C", 0.3333, 0.1667, 0.1641], ["C", 0.5, 0.5, 0.1641], ["C", 0.6667, 0.8333, 0.1641], ["C", 0.5, 1.0, 0.1641], ["C", 0.6667, 0.3333, 0.1641], ["C", 0.8333, 0.6667, 0.1641], ["C", 0.8333, 0.1667, 0.1641], ["Si", 1.0, 0.5, 0.2021], ["Si", 0.1667, 0.8333, 0.2021], ["Si", 0.0, 0.0, 0.2021], ["Si", 0.1667, 0.3333, 0.2021], ["Si", 0.3333, 0.6667, 0.2021], ["Si", 0.3333, 0.1667, 0.2021], ["Si", 0.5, 0.5, 0.2021], ["Si", 0.6667, 0.8333, 0.2021], ["Si", 0.5, 1.0, 0.2021], ["Si", 0.6667, 0.3333, 0.2021], ["Si", 0.8333, 0.6667, 0.2021], ["Si", 0.8333, 0.1667, 0.2021], ["C", 0.1667, 0.6667, 0.2148], ["C", 0.3333, 0.0, 0.2148], ["C", 0.1667, 0.1667, 0.2148], ["C", 0.3333, 0.5, 0.2148], ["C", 0.5, 0.8333, 0.2148], ["C", 0.5, 0.3333, 0.2148], ["C", 0.6667, 0.6667, 0.2148], ["C", 0.8333, 0.0, 0.2148], ["C", 0.6667, 0.1667, 0.2148], ["C", 0.8333, 0.5, 0.2148], ["C", 0.0, 0.8333, 0.2148], ["C", 0.0, 0.3333, 0.2148], ["H", 0.1667, 0.6667, 0.2362], ["H", 0.3333, 0.0, 0.2362], ["H", 0.1667, 0.1667, 0.2362], ["H", 0.3333, 0.5, 0.2362], ["H", 0.5, 0.8333, 0.2362], ["H", 0.5, 0.3333, 0.2362], ["H", 0.6667, 0.6667, 0.2362], ["H", 0.8333, 0.0, 0.2362], ["H", 0.6667, 0.1667, 0.2362], ["H", 0.8333, 0.5, 0.2362], ["H", 0.0, 0.8333, 0.2362], ["H", 0.0, 0.3333, 0.2362], ["O", 0.0149, 0.3368, 0.6241], ["Nb", 0.7425, 0.2115, 0.8543], ["Nb", 0.6812, 0.0514, 0.9424], ["O", 0.6584, 0.3355, 0.9686], ["Nb", 0.0687, 0.409, 0.7474], ["O", 0.6552, 0.8283, 0.5827], ["O", 0.189, 0.609, 0.8161], ["O", 0.57, 0.0471, 0.867], ["O", 0.0617, 0.2984, 0.6747], ["O", 0.4912, 0.9294, 0.9206], ["O", 0.2697, 0.9543, 0.6336], ["O", 0.8729, 0.8432, 0.9029], ["O", 0.6685, 0.3386, 0.5827], ["O", 0.0917, 0.3871, 0.7834], ["O", 0.6962, 0.0682, 0.8177], ["Nb", 0.4101, 0.7449, 0.9018], ["O", 0.0754, 0.7314, 0.8522], ["Nb", 0.8955, 0.2518, 0.6976], ["O", 0.1597, 0.3575, 0.9658], ["O", 0.7234, 0.8131, 0.8337], ["O", 0.147, 0.3321, 0.5831], ["Nb", 0.0705, 0.3821, 0.8225], ["O", 0.8529, 0.1024, 0.8631], ["Nb", 0.5054, 0.0515, 0.8085], ["O", 0.124, 0.6727, 0.6208], ["O", 0.8289, 0.142, 0.5829], ["O", 0.862, 0.675, 0.9657], ["O", 0.8823, 0.3404, 0.8253], ["O", 0.5147, 0.7318, 0.7813], ["Hf", 0.785, 0.9019, 0.8716], ["O", 0.182, 0.8425, 0.9685], ["O", 0.2754, 0.9486, 0.8904], ["O", 0.4849, 0.8668, 0.6346], ["O", 0.325, 0.972, 0.8315], ["O", 0.1123, 0.2904, 0.7323], ["O", 0.9996, 0.956, 0.8611], ["Hf", 0.4355, 0.1382, 0.8727], ["O", 0.016, 0.0157, 0.5831], ["O", 0.6483, 0.3108, 0.8758], ["O", 0.0113, 0.4617, 0.9248], ["O", 0.7642, 0.981, 0.7737], ["Nb", 0.7091, 0.0732, 0.7488], ["Hf", 0.0185, 0.6803, 0.9422], ["O", 0.9996, 0.4933, 0.5813], ["Nb", 0.1833, 0.5145, 0.9433], ["O", 0.343, 0.1542, 0.9657], ["Nb", 0.5251, 0.3371, 0.9443], ["Nb", 0.1933, 0.5022, 0.6812], ["O", 0.2262, 0.7322, 0.9265], ["O", 0.3323, 0.1597, 0.5829], ["O", 0.0915, 0.149, 0.9067], ["O", 0.0381, 0.4688, 0.7069], ["Nb", 0.6696, 0.4996, 0.6004], ["O", 0.4281, 0.1762, 0.9176], ["Nb", 0.9728, 0.0021, 0.9281], ["Hf", 0.3228, 0.9691, 0.9356], ["O", 0.3402, 0.886, 0.7814], ["Nb", 0.3882, 0.7747, 0.7613], ["O", 0.1582, 0.3982, 0.8565], ["Nb", 0.2887, 0.7808, 0.6442], ["Hf", 0.6375, 0.9623, 0.6069], ["O", 0.9983, 0.0177, 0.9662], ["Nb", 0.1971, 0.0167, 0.606], ["O", 0.6658, 0.4979, 0.6346], ["O", 0.6653, 0.877, 0.9656], ["O", 0.5138, 0.0038, 0.5825], ["O", 0.7077, 0.2178, 0.9256], ["O", 0.472, 0.8502, 0.8221], ["O", 0.128, 0.1205, 0.6268], ["O", 0.3147, 0.7161, 0.8697], ["O", 0.8226, 0.1711, 0.9686], ["O", 0.1612, 0.8632, 0.5816], ["Nb", 0.6495, 0.8748, 0.807], ["O", 0.8285, 0.6621, 0.5826], ["O", 0.8927, 0.3433, 0.8768], ["O", 0.7818, 0.0607, 0.7142], ["O", 0.3042, 0.2072, 0.8612], ["O", 0.6511, 0.4567, 0.9199], ["O", 0.5944, 0.1225, 0.7735], ["O", 0.5822, 0.7749, 0.8883], ["O", 0.5071, 0.4963, 0.5828], ["Nb", 0.1463, 0.5187, 0.607], ["O", 0.0621, 0.2011, 0.8225], ["O", 0.3223, 0.6544, 0.9685], ["O", 0.2629, 0.5703, 0.6411], ["O", 0.8223, 0.0362, 0.6287], ["O", 0.8528, 0.2838, 0.7409], ["O", 0.3066, 0.6401, 0.5828], ["O", 0.3429, 0.5202, 0.6968], ["O", 0.802, 0.0185, 0.9191], ["O", 0.4975, 0.0137, 0.9667], ["O", 0.9369, 0.6364, 0.9042], ["Hf", 0.1138, 0.1908, 0.861], ["O", 0.2288, 0.6171, 0.7465], ["O", 0.0273, 0.5359, 0.9697], ["Nb", 0.2506, 0.7658, 0.8382], ["Nb", 0.9886, 0.1625, 0.6111], ["O", 0.482, 0.4635, 0.9656], ["O", 0.773, 0.2592, 0.6764], ["O", 0.3279, 0.5539, 0.9168], ["O", 0.0963, 0.9006, 0.9272], ["Hf", 0.0559, 0.835, 0.8843], ["Hf", 0.8108, 0.4081, 0.9042], ["O", 0.5197, 0.9098, 0.7369], ["O", 0.2438, 0.7267, 0.6784], ["O", 0.5698, 0.2156, 0.829]]}, "structure_after_r2scan": {"lattice_angstrom": [[9.228, 5.328, 0.0], [-9.228, 5.328, 0.0], [0.0, 0.0, 49.832]], "sites_fractional": [["Si", 0.997, 0.4976, 0.5492], ["Si", 0.1638, 0.8344, 0.5494], ["Si", 0.9992, 0.9994, 0.5499], ["Si", 0.1631, 0.3316, 0.5502], ["Si", 0.329, 0.6625, 0.55], ["Si", 0.3336, 0.1655, 0.5495], ["Si", 0.4973, 0.498, 0.5498], ["Si", 0.6629, 0.8291, 0.5498], ["Si", 0.4998, 0.9988, 0.5501], ["Si", 0.6664, 0.3311, 0.5498], ["Si", 0.8327, 0.6665, 0.5495], ["Si", 0.8316, 0.1625, 0.5499], ["C", 0.1645, 0.6669, 0.5376], ["C", 0.3334, 0.9992, 0.5374], ["C", 0.1665, 0.1664, 0.5377], ["C", 0.3309, 0.4972, 0.5376], ["C", 0.4965, 0.8301, 0.5376], ["C", 0.4991, 0.3317, 0.5375], ["C", 0.6646, 0.6645, 0.5373], ["C", 0.8316, 0.9965, 0.5374], ["C", 0.6666, 0.1654, 0.5376], ["C", 0.8317, 0.499, 0.5372], ["C", 0.9976, 0.8329, 0.5371], ["C", 0.9971, 0.3303, 0.5371], ["Si", 0.1665, 0.6671, 0.4995], ["Si", 0.3336, 0.9998, 0.4995], ["Si", 0.1667, 0.1669, 0.4996], ["Si", 0.3329, 0.4993, 0.4996], ["Si", 0.499, 0.8325, 0.4996], ["Si", 0.4997, 0.3329, 0.4995], ["Si", 0.6662, 0.6664, 0.4994], ["Si", 0.8331, 0.9992, 0.4995], ["Si", 0.6669, 0.1667, 0.4996], ["Si", 0.833, 0.4997, 0.4994], ["Si", 0.9992, 0.8331, 0.4993], ["Si", 0.9992, 0.3324, 0.4994], ["C", 0.1667, 0.5, 0.4869], ["C", 0.3333, 0.8333, 0.4869], ["C", 0.1667, 1.0, 0.4869], ["C", 0.3333, 0.3333, 0.4869], ["C", 0.5, 0.6667, 0.4869], ["C", 0.5, 0.1667, 0.4869], ["C", 0.6667, 0.5, 0.4869], ["C", 0.8333, 0.8333, 0.4869], ["C", 0.6667, 1.0, 0.4869], ["C", 0.8333, 0.3333, 0.4869], ["C", 0.0, 0.6667, 0.4869], ["C", 0.0, 0.1667, 0.4869], ["Si", 0.1667, 0.5, 0.4489], ["Si", 0.3333, 0.8333, 0.4489], ["Si", 0.1667, 1.0, 0.4489], ["Si", 0.3333, 0.3333, 0.4489], ["Si", 0.5, 0.6667, 0.4489], ["Si", 0.5, 0.1667, 0.4489], ["Si", 0.6667, 0.5, 0.4489], ["Si", 0.8333, 0.8333, 0.4489], ["Si", 0.6667, 1.0, 0.4489], ["Si", 0.8333, 0.3333, 0.4489], ["Si", 0.0, 0.6667, 0.4489], ["Si", 0.0, 0.1667, 0.4489], ["C", 0.1667, 0.6667, 0.4362], ["C", 0.3333, 0.0, 0.4362], ["C", 0.1667, 0.1667, 0.4362], ["C", 0.3333, 0.5, 0.4362], ["C", 0.5, 0.8333, 0.4362], ["C", 0.5, 0.3333, 0.4362], ["C", 0.6667, 0.6667, 0.4362], ["C", 0.8333, 0.0, 0.4362], ["C", 0.6667, 0.1667, 0.4362], ["C", 0.8333, 0.5, 0.4362], ["C", 0.0, 0.8333, 0.4362], ["C", 0.0, 0.3333, 0.4362], ["Si", 0.1667, 0.6667, 0.3983], ["Si", 0.3333, 0.0, 0.3983], ["Si", 0.1667, 0.1667, 0.3983], ["Si", 0.3333, 0.5, 0.3983], ["Si", 0.5, 0.8333, 0.3983], ["Si", 0.5, 0.3333, 0.3983], ["Si", 0.6667, 0.6667, 0.3983], ["Si", 0.8333, 0.0, 0.3983], ["Si", 0.6667, 0.1667, 0.3983], ["Si", 0.8333, 0.5, 0.3983], ["Si", 0.0, 0.8333, 0.3983], ["Si", 0.0, 0.3333, 0.3983], ["C", 1.0, 0.5, 0.3858], ["C", 0.1667, 0.8333, 0.3858], ["C", 0.0, 0.0, 0.3858], ["C", 0.1667, 0.3333, 0.3858], ["C", 0.3333, 0.6667, 0.3858], ["C", 0.3333, 0.1667, 0.3858], ["C", 0.5, 0.5, 0.3858], ["C", 0.6667, 0.8333, 0.3858], ["C", 0.5, 1.0, 0.3858], ["C", 0.6667, 0.3333, 0.3858], ["C", 0.8333, 0.6667, 0.3858], ["C", 0.8333, 0.1667, 0.3858], ["Si", 1.0, 0.5, 0.3478], ["Si", 0.1667, 0.8333, 0.3478], ["Si", 0.0, 0.0, 0.3478], ["Si", 0.1667, 0.3333, 0.3478], ["Si", 0.3333, 0.6667, 0.3478], ["Si", 0.3333, 0.1667, 0.3478], ["Si", 0.5, 0.5, 0.3478], ["Si", 0.6667, 0.8333, 0.3478], ["Si", 0.5, 1.0, 0.3478], ["Si", 0.6667, 0.3333, 0.3478], ["Si", 0.8333, 0.6667, 0.3478], ["Si", 0.8333, 0.1667, 0.3478], ["C", 0.1667, 0.6667, 0.3352], ["C", 0.3333, 0.0, 0.3352], ["C", 0.1667, 0.1667, 0.3352], ["C", 0.3333, 0.5, 0.3352], ["C", 0.5, 0.8333, 0.3352], ["C", 0.5, 0.3333, 0.3352], ["C", 0.6667, 0.6667, 0.3352], ["C", 0.8333, 0.0, 0.3352], ["C", 0.6667, 0.1667, 0.3352], ["C", 0.8333, 0.5, 0.3352], ["C", 0.0, 0.8333, 0.3352], ["C", 0.0, 0.3333, 0.3352], ["H", 0.1667, 0.6667, 0.3137], ["H", 0.3333, 0.0, 0.3137], ["H", 0.1667, 0.1667, 0.3137], ["H", 0.3333, 0.5, 0.3137], ["H", 0.5, 0.8333, 0.3137], ["H", 0.5, 0.3333, 0.3137], ["H", 0.6667, 0.6667, 0.3137], ["H", 0.8333, 0.0, 0.3137], ["H", 0.6667, 0.1667, 0.3137], ["H", 0.8333, 0.5, 0.3137], ["H", 0.0, 0.8333, 0.3137], ["H", 0.0, 0.3333, 0.3137], ["Si", 0.005, 0.5058, 0.0019], ["Si", 0.1713, 0.8355, 0.0017], ["Si", 0.0006, 0.0024, 0.9996], ["Si", 0.1675, 0.3366, 0.9995], ["Si", 0.3339, 0.6664, 0.0011], ["Si", 0.3354, 0.1646, 0.9991], ["Si", 0.4991, 0.4961, 0.9989], ["Si", 0.6668, 0.8401, 0.998], ["Si", 0.5, 0.0017, 0.0003], ["Si", 0.6679, 0.3335, 0.0019], ["Si", 0.8382, 0.6694, 0.9986], ["Si", 0.834, 0.1684, 0.0013], ["C", 0.17, 0.6696, 0.0143], ["C", 0.3355, 0.0019, 0.0132], ["C", 0.1691, 0.1691, 0.0111], ["C", 0.3355, 0.4994, 0.0125], ["C", 0.5003, 0.8349, 0.0124], ["C", 0.5, 0.3325, 0.0129], ["C", 0.6676, 0.6688, 0.0097], ["C", 0.8349, 0.0012, 0.0126], ["C", 0.6669, 0.1669, 0.0133], ["C", 0.8349, 0.5021, 0.0126], ["C", 0.0021, 0.8361, 0.0122], ["C", 0.0015, 0.3356, 0.0127], ["Si", 0.1675, 0.6674, 0.0513], ["Si", 0.3339, 0.0005, 0.0508], ["Si", 0.1673, 0.1673, 0.0499], ["Si", 0.3338, 0.4994, 0.0504], ["Si", 0.5001, 0.8336, 0.0503], ["Si", 0.4993, 0.3329, 0.0505], ["Si", 0.6667, 0.6672, 0.0493], ["Si", 0.8333, 0.9996, 0.0503], ["Si", 0.6662, 0.1662, 0.0509], ["Si", 0.8335, 0.5006, 0.0506], ["Si", 0.9999, 0.8338, 0.0503], ["Si", 0.0004, 0.3336, 0.0506], ["C", 0.1667, 0.5, 0.0631], ["C", 0.3333, 0.8333, 0.0631], ["C", 0.1667, 1.0, 0.0631], ["C", 0.3333, 0.3333, 0.0631], ["C", 0.5, 0.6667, 0.0631], ["C", 0.5, 0.1667, 0.0631], ["C", 0.6667, 0.5, 0.0631], ["C", 0.8333, 0.8333, 0.0631], ["C", 0.6667, 1.0, 0.0631], ["C", 0.8333, 0.3333, 0.0631], ["C", 0.0, 0.6667, 0.0631], ["C", 0.0, 0.1667, 0.0631], ["Si", 0.1667, 0.5, 0.1011], ["Si", 0.3333, 0.8333, 0.1011], ["Si", 0.1667, 1.0, 0.1011], ["Si", 0.3333, 0.3333, 0.1011], ["Si", 0.5, 0.6667, 0.1011], ["Si", 0.5, 0.1667, 0.1011], ["Si", 0.6667, 0.5, 0.1011], ["Si", 0.8333, 0.8333, 0.1011], ["Si", 0.6667, 1.0, 0.1011], ["Si", 0.8333, 0.3333, 0.1011], ["Si", 0.0, 0.6667, 0.1011], ["Si", 0.0, 0.1667, 0.1011], ["C", 0.1667, 0.6667, 0.1137], ["C", 0.3333, 0.0, 0.1137], ["C", 0.1667, 0.1667, 0.1137], ["C", 0.3333, 0.5, 0.1137], ["C", 0.5, 0.8333, 0.1137], ["C", 0.5, 0.3333, 0.1137], ["C", 0.6667, 0.6667, 0.1137], ["C", 0.8333, 0.0, 0.1137], ["C", 0.6667, 0.1667, 0.1137], ["C", 0.8333, 0.5, 0.1137], ["C", 0.0, 0.8333, 0.1137], ["C", 0.0, 0.3333, 0.1137], ["Si", 0.1667, 0.6667, 0.1516], ["Si", 0.3333, 0.0, 0.1516], ["Si", 0.1667, 0.1667, 0.1516], ["Si", 0.3333, 0.5, 0.1516], ["Si", 0.5, 0.8333, 0.1516], ["Si", 0.5, 0.3333, 0.1516], ["Si", 0.6667, 0.6667, 0.1516], ["Si", 0.8333, 0.0, 0.1516], ["Si", 0.6667, 0.1667, 0.1516], ["Si", 0.8333, 0.5, 0.1516], ["Si", 0.0, 0.8333, 0.1516], ["Si", 0.0, 0.3333, 0.1516], ["C", 1.0, 0.5, 0.1641], ["C", 0.1667, 0.8333, 0.1641], ["C", 0.0, 0.0, 0.1641], ["C", 0.1667, 0.3333, 0.1641], ["C", 0.3333, 0.6667, 0.1641], ["C", 0.3333, 0.1667, 0.1641], ["C", 0.5, 0.5, 0.1641], ["C", 0.6667, 0.8333, 0.1641], ["C", 0.5, 1.0, 0.1641], ["C", 0.6667, 0.3333, 0.1641], ["C", 0.8333, 0.6667, 0.1641], ["C", 0.8333, 0.1667, 0.1641], ["Si", 1.0, 0.5, 0.2021], ["Si", 0.1667, 0.8333, 0.2021], ["Si", 0.0, 0.0, 0.2021], ["Si", 0.1667, 0.3333, 0.2021], ["Si", 0.3333, 0.6667, 0.2021], ["Si", 0.3333, 0.1667, 0.2021], ["Si", 0.5, 0.5, 0.2021], ["Si", 0.6667, 0.8333, 0.2021], ["Si", 0.5, 1.0, 0.2021], ["Si", 0.6667, 0.3333, 0.2021], ["Si", 0.8333, 0.6667, 0.2021], ["Si", 0.8333, 0.1667, 0.2021], ["C", 0.1667, 0.6667, 0.2148], ["C", 0.3333, 0.0, 0.2148], ["C", 0.1667, 0.1667, 0.2148], ["C", 0.3333, 0.5, 0.2148], ["C", 0.5, 0.8333, 0.2148], ["C", 0.5, 0.3333, 0.2148], ["C", 0.6667, 0.6667, 0.2148], ["C", 0.8333, 0.0, 0.2148], ["C", 0.6667, 0.1667, 0.2148], ["C", 0.8333, 0.5, 0.2148], ["C", 0.0, 0.8333, 0.2148], ["C", 0.0, 0.3333, 0.2148], ["H", 0.1667, 0.6667, 0.2362], ["H", 0.3333, 0.0, 0.2362], ["H", 0.1667, 0.1667, 0.2362], ["H", 0.3333, 0.5, 0.2362], ["H", 0.5, 0.8333, 0.2362], ["H", 0.5, 0.3333, 0.2362], ["H", 0.6667, 0.6667, 0.2362], ["H", 0.8333, 0.0, 0.2362], ["H", 0.6667, 0.1667, 0.2362], ["H", 0.8333, 0.5, 0.2362], ["H", 0.0, 0.8333, 0.2362], ["H", 0.0, 0.3333, 0.2362], ["O", 0.0153, 0.3331, 0.6245], ["Nb", 0.7559, 0.2041, 0.8525], ["Nb", 0.6855, 0.0405, 0.9426], ["O", 0.6607, 0.3306, 0.9687], ["Nb", 0.1007, 0.3861, 0.7471], ["O", 0.6545, 0.8272, 0.5827], ["O", 0.1925, 0.591, 0.8159], ["O", 0.5746, 0.0392, 0.8647], ["O", 0.0806, 0.2872, 0.6734], ["O", 0.4941, 0.9183, 0.9214], ["O", 0.2667, 0.9505, 0.6333], ["O", 0.88, 0.8311, 0.9039], ["O", 0.6671, 0.3385, 0.5829], ["O", 0.1367, 0.372, 0.7833], ["O", 0.7142, 0.0414, 0.8186], ["Nb", 0.4107, 0.7342, 0.9016], ["O", 0.0928, 0.7305, 0.8516], ["Nb", 0.9221, 0.2297, 0.6986], ["O", 0.1623, 0.3531, 0.9663], ["O", 0.7324, 0.7922, 0.8373], ["O", 0.1479, 0.3315, 0.5832], ["Nb", 0.0895, 0.3612, 0.821], ["O", 0.8608, 0.0956, 0.865], ["Nb", 0.5252, 0.0323, 0.8081], ["O", 0.1232, 0.6653, 0.6213], ["O", 0.8276, 0.1418, 0.583], ["O", 0.8635, 0.6724, 0.9661], ["O", 0.8993, 0.3143, 0.8229], ["O", 0.5281, 0.7035, 0.7836], ["Hf", 0.7917, 0.8949, 0.8738], ["O", 0.1835, 0.8374, 0.9689], ["O", 0.2845, 0.9328, 0.8916], ["O", 0.4812, 0.8579, 0.6336], ["O", 0.3407, 0.9589, 0.828], ["O", 0.1486, 0.2728, 0.7313], ["O", 0.0086, 0.9478, 0.8626], ["Hf", 0.4475, 0.1275, 0.8764], ["O", 0.0136, 0.0122, 0.5831], ["O", 0.6562, 0.2999, 0.8746], ["O", 0.0124, 0.4438, 0.9248], ["O", 0.7862, 0.9475, 0.7757], ["Nb", 0.7406, 0.0424, 0.7497], ["Hf", 0.0185, 0.6765, 0.943], ["O", 0.0007, 0.4932, 0.5818], ["Nb", 0.1852, 0.508, 0.9434], ["O", 0.3483, 0.1554, 0.9661], ["Nb", 0.5274, 0.3342, 0.9449], ["Nb", 0.2048, 0.494, 0.6793], ["O", 0.2265, 0.7199, 0.9273], ["O", 0.3311, 0.1574, 0.5833], ["O", 0.1014, 0.143, 0.9072], ["O", 0.057, 0.446, 0.7081], ["Nb", 0.668, 0.5006, 0.6002], ["O", 0.4362, 0.1648, 0.9186], ["Nb", 0.982, 0.994, 0.9284], ["Hf", 0.3292, 0.9588, 0.9368], ["O", 0.3662, 0.8618, 0.7799], ["Nb", 0.4136, 0.749, 0.7605], ["O", 0.1749, 0.3842, 0.8555], ["Nb", 0.2857, 0.7775, 0.6436], ["Hf", 0.636, 0.9604, 0.6065], ["O", 0.9992, 0.0106, 0.9665], ["Nb", 0.1941, 0.0132, 0.6056], ["O", 0.6684, 0.5021, 0.6344], ["O", 0.6663, 0.872, 0.9661], ["O", 0.512, 0.0022, 0.5826], ["O", 0.7185, 0.2056, 0.924], ["O", 0.4846, 0.8305, 0.8229], ["O", 0.1251, 0.117, 0.6267], ["O", 0.3203, 0.7038, 0.8691], ["O", 0.8214, 0.1656, 0.9687], ["O", 0.1589, 0.8578, 0.582], ["Nb", 0.664, 0.8483, 0.8088], ["O", 0.8275, 0.6624, 0.5827], ["O", 0.9055, 0.3481, 0.8739], ["O", 0.8217, 0.0382, 0.7154], ["O", 0.318, 0.1908, 0.862], ["O", 0.657, 0.4428, 0.9199], ["O", 0.6224, 0.0883, 0.7729], ["O", 0.5869, 0.7688, 0.89], ["O", 0.5042, 0.4959, 0.5829], ["Nb", 0.1501, 0.513, 0.6064], ["O", 0.0737, 0.1769, 0.8234], ["O", 0.3225, 0.65, 0.9688], ["O", 0.2684, 0.5641, 0.6394], ["O", 0.8208, 0.0323, 0.6288], ["O", 0.8859, 0.2562, 0.7431], ["O", 0.3088, 0.6395, 0.5827], ["O", 0.3588, 0.5184, 0.6939], ["O", 0.8084, 0.0053, 0.9197], ["O", 0.501, 0.0105, 0.9669], ["O", 0.9449, 0.6266, 0.9042], ["Hf", 0.1285, 0.1777, 0.8619], ["O", 0.254, 0.594, 0.7453], ["O", 0.0265, 0.5309, 0.9694], ["Nb", 0.2626, 0.7533, 0.8363], ["Nb", 0.9861, 0.1585, 0.6109], ["O", 0.4895, 0.4646, 0.9659], ["O", 0.7871, 0.2328, 0.6808], ["O", 0.3319, 0.5464, 0.9173], ["O", 0.1047, 0.8944, 0.9272], ["Hf", 0.0655, 0.8232, 0.884], ["Hf", 0.8198, 0.3982, 0.9032], ["O", 0.5565, 0.8783, 0.737], ["O", 0.2398, 0.7119, 0.6774], ["O", 0.6073, 0.2095, 0.8239]]}, "definitions": "The barrier for holes is the channel's valence edge less the insulator's, and that for electrons is the insulator's conduction edge less the channel's. By our own rule, the glass's valence edge passes over one filled level for every 20 anions, which in oxides usually puts it 0.2 to 0.7 eV under the highest, and with nitrogen can put it further. Its conduction edge passes over up to as many empty levels that are spread over fewer than ten atoms.", "run_times": ["r²SCAN and HSE06 on the channel's crystal (8 atoms): 8 s on 16 vCPUs (Intel Xeon).", "melt, quench and vibrations of the glass with PET-MAD, 6 runs (97 atoms): 1,146 to 1,656 s each on 4 vCPUs (Intel Xeon).", "r²SCAN relaxation of the glass in the DFT code, 6 runs (97 atoms): 334 to 784 s each on 16 vCPUs (AMD EPYC).", "levels of the glass in the DFT code, once with HSE06 and twice with dielectric-dependent PBE0, 6 runs (97 atoms): 303 to 665 s each on 16 vCPUs (AMD EPYC, Intel Xeon).", "melt and quench of the insulator on the channel with PET-MAD, 10 runs (274 atoms): 1,263 to 2,039 s each on 16 vCPUs (AMD EPYC).", "r²SCAN relaxation of the stack in the DFT code, 10 runs (370 atoms): 253 to 561 s each on 16 vCPUs (AMD EPYC, Intel Xeon)."]}